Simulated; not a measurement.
{"formula": "CaTiF5", "space_group": "C2/c", "property": "infrared spectrum", "method": {"name": "r²SCAN+U (U = 1.4 eV on Ti), from the harmonic vibrations at Γ and the Born charges, with those charges from Berry phases, and with the electronic permittivity in HSE06", "program": "dft", "known_error": "In our tests of r²SCAN on 200 measured infrared and Raman lines of 41 crystals, half of the frequencies were within 1.6% and nine in ten within 7%, soft ones worst, but no intensity was compared with a measurement; none of those tests was on a magnet."}, "notes": ["In our tests HSE06's electronic permittivity was 5% below the measured one in MnO, and 7 to 25% below PBEsol+U's in four oxides.", "By symmetry, the optical modes are 8Ag + 10Bg, seen in Raman spectra alone; and 10Au + 11Bu, seen in infrared spectra alone.", "The lines are at their harmonic, transverse frequencies. Stability away from Γ wasn't calculated. Intensities are areas, averaged over directions and for a mole of the formula as it's written. A relative one has the largest as 100, and is null where symmetry forbids the line. Brackets give the direction of the field that is absorbed. Only the main shares of the kinetic energy are given. A line with no motion named may still stretch bonds.", "The remaining notes are on the crystal's structure and ground state.", "In our tests on five chlorides and bromides, the gap in r²SCAN with a U was up to 1.5 eV too narrow. We have tested no fluoride, whose gap may be several eV too narrow.", "r²SCAN+U can choose the wrong magnetic order, or give one to a crystal that really has none.", "A U can give moments to a compound with one d electron that really has none, as it does the metal SrVO₃, and VO₂, whose ions really pair."], "caution": "The crystal's structure or ground state is in some doubt; see the notes after the results.", "structure": {"cell": {"a": 9.088, "b": 6.613, "c": 7.679, "beta": 114.88}, "sites": [["Ca", "4e", 0, 0.4579, 0.25], ["Ti", "4a", 0, 0, 0], ["F", "4e", 0, 0.0966, 0.25], ["F", "8f", 0.0115, 0.3013, 0.9688], ["F", "8f", 0.2295, 0.021, 0.6191]], "relaxed_in": "r²SCAN+U (U = 1.4 eV on Ti)", "starting_structure": "a measured one from the Crystallography Open Database"}, "values": {"infrared_active_lines": 21, "strongest_line_cm-1": 544, "its_intensity_km_per_mol": 790, "total_intensity_km_per_mol": 2539, "highest_polar_longitudinal_frequency_cm-1": 709, "lines": [{"frequency_cm-1": 45, "symmetry": "Bg", "relative_intensity": null, "raman_active": true, "kinetic_energy": "F 100%"}, {"frequency_cm-1": 48, "symmetry": "Bg", "relative_intensity": null, "raman_active": true, "kinetic_energy": "F 99%"}, {"frequency_cm-1": 72, "symmetry": "Ag", "relative_intensity": null, "raman_active": true, "kinetic_energy": "F 100%"}, {"frequency_cm-1": 103, "symmetry": "Bu (⊥ b)", "relative_intensity": 0, "raman_active": false, "kinetic_energy": "F 85%"}, {"frequency_cm-1": 115, "symmetry": "Au (∥ b)", "relative_intensity": 2, "raman_active": false, "kinetic_energy": "F 94%"}, {"frequency_cm-1": 127, "symmetry": "Bu (⊥ b)", "relative_intensity": 10, "raman_active": false, "kinetic_energy": "F 73%, Ca 26%"}, {"frequency_cm-1": 145, "symmetry": "Ag", "relative_intensity": null, "raman_active": true, "kinetic_energy": "F 99%"}, {"frequency_cm-1": 154, "symmetry": "Au (∥ b)", "relative_intensity": 14, "raman_active": false, "kinetic_energy": "F 81%"}, {"frequency_cm-1": 163, "symmetry": "Au (∥ b)", "relative_intensity": 0, "raman_active": false, "kinetic_energy": "F 82%, Ti 17%"}, {"frequency_cm-1": 163, "symmetry": "Bu (⊥ b)", "relative_intensity": 0, "raman_active": false, "kinetic_energy": "F 94%"}, {"frequency_cm-1": 187, "symmetry": "Ag", "relative_intensity": null, "raman_active": true, "kinetic_energy": "Ca 55%, F 45%"}, {"frequency_cm-1": 189, "symmetry": "Bu (⊥ b)", "relative_intensity": 0, "raman_active": false, "kinetic_energy": "Ti 42%, Ca 34%, F 25%"}, {"frequency_cm-1": 203, "symmetry": "Bg", "relative_intensity": null, "raman_active": true, "kinetic_energy": "F 83%, Ca 17%"}, {"frequency_cm-1": 204, "symmetry": "Ag", "relative_intensity": null, "raman_active": true, "kinetic_energy": "F 93%"}, {"frequency_cm-1": 210, "symmetry": "Bu (⊥ b)", "relative_intensity": 11, "raman_active": false, "kinetic_energy": "F 74%, Ti 15%"}, {"frequency_cm-1": 215, "symmetry": "Ag", "relative_intensity": null, "raman_active": true, "kinetic_energy": "F 72%, Ca 28%"}, {"frequency_cm-1": 216, "symmetry": "Bg", "relative_intensity": null, "raman_active": true, "kinetic_energy": "F 94%"}, {"frequency_cm-1": 222, "symmetry": "Bu (⊥ b)", "relative_intensity": 21, "raman_active": false, "kinetic_energy": "F 68%, Ca 24%"}, {"frequency_cm-1": 231, "symmetry": "Au (∥ b)", "relative_intensity": 4, "raman_active": false, "kinetic_energy": "F 82%"}, {"frequency_cm-1": 236, "symmetry": "Bg", "relative_intensity": null, "raman_active": true, "kinetic_energy": "Ca 64%, F 36%"}, {"frequency_cm-1": 248, "symmetry": "Au (∥ b)", "relative_intensity": 0, "raman_active": false, "kinetic_energy": "F 62%, Ti 38%"}, {"frequency_cm-1": 249, "symmetry": "Bg", "relative_intensity": null, "raman_active": true, "kinetic_energy": "F 68%, Ca 32%"}, {"frequency_cm-1": 275, "symmetry": "Bg", "relative_intensity": null, "raman_active": true, "kinetic_energy": "Ca 77%, F 23%"}, {"frequency_cm-1": 278, "symmetry": "Au (∥ b)", "relative_intensity": 13, "raman_active": false, "kinetic_energy": "F 55%, Ca 42%"}, {"frequency_cm-1": 300, "symmetry": "Bu (⊥ b)", "relative_intensity": 25, "raman_active": false, "kinetic_energy": "F 54%, Ti 39%"}, {"frequency_cm-1": 302, "symmetry": "Au (∥ b)", "relative_intensity": 0, "raman_active": false, "kinetic_energy": "Ti 53%, F 35%"}, {"frequency_cm-1": 304, "symmetry": "Ag", "relative_intensity": null, "raman_active": true, "kinetic_energy": "F 91%"}, {"frequency_cm-1": 321, "symmetry": "Bu (⊥ b)", "relative_intensity": 8, "raman_active": false, "kinetic_energy": "Ca 50%, Ti 27%, F 23%"}, {"frequency_cm-1": 438, "symmetry": "Bu (⊥ b)", "relative_intensity": 12, "raman_active": false, "kinetic_energy": "F 60%, Ti 39%", "motion": "stretches Ti–F"}, {"frequency_cm-1": 439, "symmetry": "Au (∥ b)", "relative_intensity": 12, "raman_active": false, "kinetic_energy": "F 59%, Ti 40%", "motion": "stretches Ti–F"}, {"frequency_cm-1": 440, "symmetry": "Bg", "relative_intensity": null, "raman_active": true, "kinetic_energy": "F 100%", "motion": "stretches Ti–F"}, {"frequency_cm-1": 444, "symmetry": "Ag", "relative_intensity": null, "raman_active": true, "kinetic_energy": "F 99%", "motion": "stretches Ti–F"}, {"frequency_cm-1": 453, "symmetry": "Au (∥ b)", "relative_intensity": 50, "raman_active": false, "kinetic_energy": "Ti 66%, F 33%", "motion": "stretches Ti–F"}, {"frequency_cm-1": 481, "symmetry": "Bg", "relative_intensity": null, "raman_active": true, "kinetic_energy": "F 99%", "motion": "stretches Ti–F"}, {"frequency_cm-1": 503, "symmetry": "Bu (⊥ b)", "relative_intensity": 34, "raman_active": false, "kinetic_energy": "F 80%, Ti 20%", "motion": "stretches Ti–F"}, {"frequency_cm-1": 544, "symmetry": "Bu (⊥ b)", "relative_intensity": 100, "raman_active": false, "kinetic_energy": "F 61%, Ti 39%", "motion": "stretches Ti–F"}, {"frequency_cm-1": 573, "symmetry": "Ag", "relative_intensity": null, "raman_active": true, "kinetic_energy": "F 100%", "motion": "stretches Ti–F"}, {"frequency_cm-1": 579, "symmetry": "Au (∥ b)", "relative_intensity": 2, "raman_active": false, "kinetic_energy": "F 65%, Ti 35%", "motion": "stretches Ti–F"}, {"frequency_cm-1": 597, "symmetry": "Bg", "relative_intensity": null, "raman_active": true, "kinetic_energy": "F 97%", "motion": "stretches Ti–F"}]}, "ground_state": {"method": "r²SCAN+U", "program": "dft", "energy_above_hull_meV_per_atom": 0, "magnetic_order": "ferromagnetic", "kind_of_order_is_decided_in_this_method": false}, "notes_on_the_results": {"notes": ["The Born charges, as means over directions and each element's atoms, are 2.48 for Ca, 3.41 for Ti and −1.18 for F.", "The remaining notes are on the crystal's structure and ground state.", "The magnetic order is undecided, since the lowest states are too close to rank with confidence."]}, "run_times": {"this_property": ["r²SCAN+U finite-difference Γ-point phonons with their ground state (14 atoms, 75 k-points, spin-polarised): 11 min on 16 vCPUs (AMD EPYC).", "r²SCAN+U single point with Berry-phase polarisation, 22 runs (14 atoms, 100 k-points, spin-polarised): 29 to 95 s each on 16 vCPUs, summing to 21 min.", "HSE06 single point (14 atoms, 30 k-points, spin-polarised): 2.1 min on 16 vCPUs (AMD EPYC).", "HSE06 DFPT permittivity and Born charges with their ground state (14 atoms, 30 k-points, spin-polarised): 12 min on 32 vCPUs (AMD EPYC).", "Together these used 15 vCPU-hours."]}}